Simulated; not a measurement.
{"formula": "GeSe2", "space_group": "P2_1/c", "property": "refractive index and optical absorption", "method": {"name": "r²SCAN+rVV10 by independent particles, moved to HSE06's gap, without excitons, local fields, phonons or spin–orbit coupling", "program": "dft", "known_error": "In our tests on 54 crystals with direct gaps over 1.2 eV, it missed the refractive index measured below the gap by 3% on average, while Abbe numbers were about a quarter too high, and absorption near the edge was often only half the measured."}, "notes": ["Local fields would lower the index and the absorption most for light polarised perpendicular to its layers. In our tests on four layered semiconductors, that index less the one within the layers was 0.2 to 0.6 too high, so a large birefringence may be half the real one, and a small one many times too small or of the wrong sign.", "The onsets share the error of HSE06's gap. In our tests on 150 semiconductors to which it gave 1 to 4 eV, HSE06 missed the measured gap by 0.3 eV on average, and was up to about 1 eV too narrow in ionic ones.", "The remaining notes are on the crystal's structure and ground state.", "A real form can lie above another if it is made at high pressure or temperature. DFT can also misrank two forms, as r²SCAN puts rutile above anatase, and hcp Co above bcc.", "The gap in r²SCAN+rVV10 is typically 20 to 30% too narrow, by our tests."], "caution": "The crystal's structure or ground state is in some doubt; see the notes after the results.", "structure": {"cell": {"a": 7.035, "b": 16.937, "c": 11.844, "beta": 90.84}, "sites": [["Ge", "4e", 0.1708, 0.1492, 0.2772], ["Ge", "4e", 0.1592, 0.5005, 0.2994], ["Ge", "4e", 0.342, 0.1537, 0.7216], ["Ge", "4e", 0.326, 0.6903, 0.2269], ["Se", "4e", 0.0824, 0.6605, 0.0948], ["Se", "4e", 0.1585, 0.2449, 0.1334], ["Se", "4e", 0.174, 0.0223, 0.1927], ["Se", "4e", 0.2296, 0.116, 0.9019], ["Se", "4e", 0.2774, 0.0358, 0.6195], ["Se", "4e", 0.326, 0.6775, 0.791], ["Se", "4e", 0.3278, 0.6071, 0.3863], ["Se", "4e", 0.4259, 0.1705, 0.4034]], "relaxed_in": "r²SCAN+rVV10", "starting_structure": "a calculated one from the Materials Project"}, "values": {"refractive_index_at_long_wavelengths": 2.5, "electronic_permittivity": 6.25, "refractive_index_at_589_nm": 2.72, "refractive_index_at_589_nm_by_polarisation": {"at 16° from c": 2.63, "at 15° from a": 2.7, "along b": 2.81}, "birefringence_at_long_wavelengths": 0.129, "birefringence_at_589_nm": 0.183, "abbe_number": null, "onset_of_direct_absorption_at_1_per_μm_eV": 2.68, "onset_above_band_gap_eV": 0.24, "onset_of_direct_absorption_at_10_per_μm_eV": 3.05, "direct_absorption_at_589_nm_per_μm": 0, "efficiency_of_an_ideal_solar_cell_0.5_μm_thick_by_direct_absorption_percent": 9.4}, "measured": ["Measured on GeSe2 (phase not stated): refractive index 2.83 (at 589 nm, middle principal value).", "Measured on GeSe2 (phase not stated): refractive index 3.32 (at 589 nm, greatest principal value).", "Measured on GeSe2 (phase not stated): refractive index 2.65 (at 589 nm, least principal value)."], "ground_state": {"method": "r²SCAN+rVV10", "program": "dft", "energy_above_hull_meV_per_atom": 9, "magnetic_order": "none"}, "notes_on_the_results": {"notes": ["Every transition is moved up by 0.58 eV, which makes the least direct gap 2.44 eV, as in HSE06. That is also its band gap.", "The transition across r²SCAN+rVV10's least direct gap, at Γ, is weak: its Kane energy 2|p|²/m is 0.04 eV, as a mean over polarisations. That is summed over the 2 transitions within about 0.03 eV of the lowest. The first transition at that point whose mean Kane energy is 1 eV or more lies 0.25 eV higher.", "Some polarisation reaches 1 per μm at 2.54 eV, and at 2.80 eV all of them do, a spread of 0.26 eV. The first polarisation lies nearly perpendicular to the bc plane and the last nearly perpendicular to the ab plane, 79° apart. In between, the strongest absorption falls back to 0.89 per μm, at 2.62 eV.", "Up to 9 eV, the mean ε₂, smoothed, has peaks of 6.2 at 3.8 eV, 9.7 at 5.6 eV and 9.4 at 7.1 eV.", "The mean index rises by 0.2398 from 656 to 486 nm, for an Abbe number of 7.2, which doesn't count, since the crystal absorbs at or near those wavelengths.", "Sunlight (AM1.5G) offers 7.0 mA/cm² above the band gap of 2.44 eV, of which a film 500 nm thick on a mirror, with no reflection at its front, absorbs 4.8. With only the radiative loss of a perfect absorber with that gap, a film's efficiency would be 9.4%.", "The remaining notes are on the crystal's structure and ground state.", "The crystal lies 9 meV per atom above another structure of this formula, one from the Materials Project in space group I-42d, whose strongest bonds, judged by their lengths, form a three-dimensional network."]}, "run_times": {"this_property": ["HSE06 single point with band energies (48 atoms, 4 k-points, bands at 2 k-points): 80 s on 32 vCPUs (AMD EPYC).", "r²SCAN+rVV10 single point with independent-particle optics (48 atoms, 12 k-points, 247 empty bands): 35 min on 32 vCPUs (AMD EPYC).", "r²SCAN+rVV10 single point with independent-particle optics (48 atoms, 12 k-points, 1 k-point for the optics, 88 empty bands): 90 s on 16 vCPUs (AMD EPYC).", "Together these used 20 vCPU-hours."]}}